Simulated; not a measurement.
{"series": "A film of polar (Pca2₁) ZrO₂, at the polar bulk's lattice, between W-ended WN(0001) electrodes", "what_changes": "the film's orientation", "about": "These values are gathered from the members' own records, and the series may have further members that aren't given here. A pair of members is compared in the methods that have both. The methods disagree on it if two put it in opposite orders, each by more than any stated margin, and it's otherwise too close to tell if one is within that margin. Signs are counted likewise. A percentage is null where the mean size is within the margin. Agreement between methods doesn't show that they're right.", "quantities": [{"quantity": "the electron barrier at the top electrode, with the polarisation pointing towards it, with HSE06's band edges, in eV", "methods_and_checks": ["Each is a shorted, periodic stack at 0 K, relaxed in r²SCAN+rVV10 in VASP from one domain, with interfaces that the learned potential PET-MAD proposed. The other methods are single points on that structure. The electrodes are strained onto the film, by amounts and in cells that can differ between members. An alloy is one ordered arrangement. A stack with an electrode of pure Fe, Co or Ni has collinear spin, and any other has no spin, even if it's magnetic. A barrier is the distance from the Fermi level to the film's band edge, extrapolated to its outermost cations along the straight line of the electrostatic potential at its middle's atoms, whose slope is the field. In a polar (001) fluorite that line is fitted with a tail from each face, which falls to 31% a plane, so its field is the one that the middle would have without the faces' distortions. The values with HSE06's edges are r²SCAN+rVV10's, moved by HSE06's shift of the edge in the film's bulk, so for one bulk their changes are r²SCAN+rVV10's own. These ideal interfaces miss our marks against measured ones, which are rough, oxidised and full of defects. Our 52 barriers with HSE06's edges are a mean of 0.6 eV (28%) off, counting three that we couldn't calculate as wholly wrong, and their changes between electrodes 0.47 eV (94%), with 71% of signs right. In GaN the Fermi level always came out too near the valence band, by up to 1.2 eV. In our own tests, HSE06 in the whole stack differed from its edges alone by a mean of 0.15 eV, and by up to 0.7 (25%). An electrode twice as thick moved two stacks' barriers by up to 0.07 eV (3%), and Quantum ESPRESSO matched VASP's PBEsol barriers to a mean of 0.01 eV (under 1%). Faces of nearly the same energy can have very different barriers, and the search can miss a lower one. Between HfO₂, Hf₀.₅Zr₀.₅O₂ and ZrO₂ on one electrode, beyond the usual shift between those films, 30% of the barriers differed by over 0.25 eV (14% of their mean), and the worst by 2.5 eV, which can reverse the change on switching. So such a difference may come from the face that was found, and not from the film or electrode."], "members": [{"member": "(001), 8 cation planes thick", "note": "Its cell has 27 Å², with an electrode strained by up to 7%. The film is reconstructed at the face that the polarisation points away from, which can move a barrier by several tenths of an eV.", "HSE06's edges on r²SCAN+rVV10's line-up": 2.5}, {"member": "(111), 6 cation planes thick", "note": "Its cell has 46 Å², with an electrode strained by up to 4%.", "HSE06's edges on r²SCAN+rVV10's line-up": 2.22}]}, {"quantity": "the electron barrier at the top electrode, with the polarisation pointing towards it, in eV", "methods_and_checks": ["Each is a shorted, periodic stack at 0 K, relaxed in r²SCAN+rVV10 in VASP from one domain, with interfaces that the learned potential PET-MAD proposed. The other methods are single points on that structure. The electrodes are strained onto the film, by amounts and in cells that can differ between members. An alloy is one ordered arrangement. A stack with an electrode of pure Fe, Co or Ni has collinear spin, and any other has no spin, even if it's magnetic. A barrier is the distance from the Fermi level to the film's band edge, extrapolated to its outermost cations along the straight line of the electrostatic potential at its middle's atoms, whose slope is the field. In a polar (001) fluorite that line is fitted with a tail from each face, which falls to 31% a plane, so its field is the one that the middle would have without the faces' distortions. These ideal interfaces miss our marks against measured ones, which are rough, oxidised and full of defects. Our 52 barriers with HSE06's edges are a mean of 0.6 eV (28%) off, counting three that we couldn't calculate as wholly wrong, and their changes between electrodes 0.47 eV (94%), with 71% of signs right. In GaN the Fermi level always came out too near the valence band, by up to 1.2 eV. In our own tests, HSE06 in the whole stack differed from its edges alone by a mean of 0.15 eV, and by up to 0.7 (25%). An electrode twice as thick moved two stacks' barriers by up to 0.07 eV (3%), and Quantum ESPRESSO matched VASP's PBEsol barriers to a mean of 0.01 eV (under 1%). Faces of nearly the same energy can have very different barriers, and the search can miss a lower one. Between HfO₂, Hf₀.₅Zr₀.₅O₂ and ZrO₂ on one electrode, beyond the usual shift between those films, 30% of the barriers differed by over 0.25 eV (14% of their mean), and the worst by 2.5 eV, which can reverse the change on switching. So such a difference may come from the face that was found, and not from the film or electrode."], "members": [{"member": "(001), 8 cation planes thick", "note": "Its cell has 27 Å², with an electrode strained by up to 7%. The film is reconstructed at the face that the polarisation points away from, which can move a barrier by several tenths of an eV.", "r²SCAN+rVV10": 2.09, "PBEsol": 1.81, "LDA": 1.77, "RPBE": 1.88, "TASK": 2.44}, {"member": "(111), 6 cation planes thick", "note": "Its cell has 46 Å², with an electrode strained by up to 4%.", "r²SCAN+rVV10": 1.81, "PBEsol": 1.54, "LDA": 1.5, "RPBE": 1.6, "TASK": 2.17}], "agreement": {"margin": 0.05, "all methods": {"on_each_member's_sign": {"agree": 2, "disagree": 0}, "on_each_pair's_order": {"disagree": 0}}, "PBEsol against r²SCAN+rVV10": {"on_each_member's_sign": {"agree": 2, "disagree": 0}, "on_each_pair's_order": {"disagree": 0}, "mean_difference": -0.275, "mean_absolute_difference_as_percent_of_the_mean_size": 14.1, "mean_absolute_difference_in_changes_between_members_as_percent_of_their_mean_size": 3.6}, "LDA against r²SCAN+rVV10": {"on_each_member's_sign": {"agree": 2, "disagree": 0}, "on_each_pair's_order": {"disagree": 0}, "mean_difference": -0.315, "mean_absolute_difference_as_percent_of_the_mean_size": 16.2, "mean_absolute_difference_in_changes_between_members_as_percent_of_their_mean_size": 3.6}, "RPBE against r²SCAN+rVV10": {"on_each_member's_sign": {"agree": 2, "disagree": 0}, "on_each_pair's_order": {"disagree": 0}, "mean_absolute_difference_as_percent_of_the_mean_size": 10.8, "mean_absolute_difference_in_changes_between_members_as_percent_of_their_mean_size": 0.0}, "TASK against r²SCAN+rVV10": {"on_each_member's_sign": {"agree": 2, "disagree": 0}, "on_each_pair's_order": {"disagree": 0}, "mean_difference": 0.355, "mean_absolute_difference_as_percent_of_the_mean_size": 18.2, "mean_absolute_difference_in_changes_between_members_as_percent_of_their_mean_size": 3.6}}}, {"quantity": "the electron barrier at the top electrode, with the polarisation pointing away from it, with HSE06's band edges, in eV"}, {"quantity": "the electron barrier at the top electrode, with the polarisation pointing away from it, in eV"}, {"quantity": "the upward polarisation in the film's middle, as a share of the bulk's at the same strain, after relaxing from the upward state", "methods_and_checks": ["Each is a shorted, periodic stack at 0 K, relaxed in r²SCAN+rVV10 in VASP from one domain, with interfaces that the learned potential PET-MAD proposed. The other methods are single points on that structure. The electrodes are strained onto the film, by amounts and in cells that can differ between members. An alloy is one ordered arrangement. A stack with an electrode of pure Fe, Co or Ni has collinear spin, and any other has no spin, even if it's magnetic. The barriers' changes on switching also miss our mark. Eight are a mean of 0.7 eV (130%) from measured ones, which is worse than guessing no change. SrRuO₃'s screening length on BaTiO₃ is 2.1 and 3.4 times two measured ones. An electrode twice as thick moved two stacks' changes by 0.05 eV (14 and 10%). Faces of nearly the same energy can have very different barriers, and the search can miss a lower one. Between HfO₂, Hf₀.₅Zr₀.₅O₂ and ZrO₂ on one electrode, beyond the usual shift between those films, 30% of the barriers differed by over 0.25 eV (14% of their mean), and the worst by 2.5 eV, which can reverse the change on switching. So such a difference may come from the face that was found, and not from the film or electrode."], "members": [{"member": "(001), 8 cation planes thick", "note": "Its cell has 27 Å², with an electrode strained by up to 7%. The film is reconstructed at the face that the polarisation points away from, which can move a barrier by several tenths of an eV.", "r²SCAN+rVV10": 1.01}, {"member": "(111), 6 cation planes thick", "note": "Its cell has 46 Å², with an electrode strained by up to 4%.", "r²SCAN+rVV10": 1.26}]}, {"quantity": "the top electrode's electron barrier with the polarisation pointing away from it, less that with it pointing towards it, in eV"}, {"quantity": "the top electrode's effective screening length, in Å"}, {"quantity": "the field along the polarisation, in MV/cm"}]}